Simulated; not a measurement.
{"formula": "ScRu", "space_group": "Pm-3m", "property": "relaxed structure and ground state", "method": {"name": "RPBE", "program": "dft", "in_general": "The crystal is relaxed with density functional theory in a plane-wave PAW code, using RPBE, a GGA functional, with spin. DFT starts from a learned potential's guess (PET-MAD or PET-OMat) where that lies near the starting structure, and from the starting structure too where the guess goes far. A few collinear magnetic orders are tried wherever a moment survives, and the relaxation keeps the starting symmetry unless such an order lowers it. All this is at 0 K, for perfectly ordered crystals, without zero-point energy, spin–orbit coupling, a Hubbard U or long-range dispersion forces."}, "structure": {"cell": {"a": 3.238}, "sites": [["Sc", "1a", 0, 0, 0], ["Ru", "1b", 0.5, 0.5, 0.5]], "relaxed_in": "RPBE", "starting_structure": "a measured one from the Crystallography Open Database", "before_relaxation": {"space_group": "Pm-3m", "cell": {"a": 3.203}, "sites": [["Sc", "1a", 0, 0, 0], ["Ru", "1b", 0.5, 0.5, 0.5]]}}, "values": {"volume_Å3_per_atom": 16.98, "density_g_per_cm3": 7.14, "formation_energy_eV_per_atom": -0.488, "band_gap_eV": 0.0, "magnetic_order": "none"}, "measured": ["Measured at an unlisted temperature: a = 3.203 Å (Transactions of the Metallurgical Society of AIME 224, 1082, 1962; COD 1523180). The relaxed volume is 3.3% larger."], "notes_on_the_results": {"notes": ["Relaxed ScRu: space group Pm-3m, 2 atoms in the primitive cell, 16.98 Å³ per atom, 7.14 g/cm³", "Neighbours: Sc has 8 Ru at 2.80 Å and 6 Sc at 3.24 Å. Ru has 8 Sc at 2.80 Å and 6 Ru at 3.24 Å.", "Formation energy: −0.488 eV per atom, from hcp Sc (space group P6_3/mmc, ferromagnetic in RPBE, unlike the real metal) and hcp Ru (space group P6_3/mmc).", "Magnetism: no moments. No lower state came from starting with parallel or opposed spins.", "Band gap (RPBE): none, so it is a metal. The density of states at the Fermi level, averaged over about 0.1 eV, is 1.01 per eV per atom."]}, "run_times": {"this_calculation": ["RPBE single point, 13 runs: from 1 s (2 atoms, 1,458 k-points, light settings) to 21 s (4 atoms, 1,024 k-points, spin-polarised, light settings) on 4 vCPUs, summing to 87 s.", "RPBE relaxation, 2 runs (2 atoms): 5 s (2,916 k-points, 5 steps) and 7 s (6,912 k-points, 4 steps) on 4 vCPUs (AMD EPYC).", "RPBE single point with band energies (2 atoms, 1,372 k-points, bands at 204 k-points): 2 s on 4 vCPUs (Intel Xeon).", "Together these used 6.7 vCPU-minutes."]}}